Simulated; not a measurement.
{"title": "Diffusion of Na through WC, by W vacancies", "series": ["Guests in WC, on the W site", "Na in conducting carbides, on a metal's site"], "method": "Plane-wave PAW DFT in our DFT code, in a neutral periodic cell of the ideal crystal, of fixed size, at 0 K, with no zero-point energy or spin–orbit coupling. The learned potential PET-OMat-S 1.0 proposed starting structures, and gives none of the values. r²SCAN relaxed them with quicker settings: a 2×2×2 k-mesh, a smearing of 0.2 eV, coarser grids, larger cores for a host's late metals, and plane waves that fade out around 390 eV. r²SCAN's energies are single points at those structures, on a 6×6×6 mesh (interpolated from a coarser one) with that cutoff at 390 eV and a search for lower electronic and magnetic states, and are extrapolated from a smearing of 0.1 eV to none. PBEsol, RPBE and optB86b-vdW gave single points on the coarse mesh, with spin only where r²SCAN has moments and with those structures stretched to each one's own lattice, and take r²SCAN's correction for the mesh.", "search": "The potential found 26 forms and tried 135 paths between them. r²SCAN then made 17 relaxations, screened the saddles that could matter by single points, and made 10 climbing-image elastic bands, from bent starts. No saddle's vibrations were calculated. The search allows one vacancy, within 5.2 Å of the guest, and at most one host atom on a wrong site, so it leaves out clusters of vacancies. This is diffusion through the perfect lattice, while in a real film grain boundaries are often much faster.", "definitions": "The migration barrier is the highest saddle of the lowest path found on which the guest can travel without end, over the defect's lowest form. The pair has to travel as a whole, so the vacancy must also get round the guest, or leave it and come back. A binding energy is positive where the two attract. The activation energies are the highest saddle over the lone guest on its site, with and without the cost of making the vacancy, and hold at low temperature while few guests are paired. But where a vacancy costs less than the binding energy, most guests on these sites are paired in equilibrium, so the one with equilibrium vacancies counts from the pair, and equals the migration barrier. Clusters aren't allowed for. A guest that prefers another sort of site has to pay that difference too. A removed host atom goes to a reservoir at either of two limits. Each is where the host meets that pure element (body-centred cubic W; diamond) or, if that comes first, where the other element's vacancies cost nothing. Each method has its own limits, which are named as in r²SCAN. These are outer bounds, which ignore antisites, the host's other compounds and any that the guest would form. A relaxation volume is by how much the defect would swell the crystal at a fixed shape (which the bulk modulus also assumes), and directions are on the conventional cell's three axes.", "known_errors": "Against measurements, the main method's activation energies with equilibrium vacancies, taken at a pure element's chemical potential or midway between the two and not at these records' narrower limits, were 51% off on average (2.25 eV, and at worst 101% too high, for Mo in MoSi₂) for 10 cases in TiC, ZrC, NbC, NiAl, MoSi₂, TiSi₂, CoSi₂ and TiN, and 9 were too high. That misses our mark for the values. The other functionals erred alike. The cell's size and the search's limits explain a part. The rest, which wasn't tested, is probably that real samples are off stoichiometry, and diffuse by clusters of defects or along boundaries. So diffusion in a real film may be many decades faster. The barrier wasn't checked apart from the other terms. In tests, a final mesh 1.6 times as dense moved 9 barriers by 0.01 eV on average (0.4% of their size, and 0.03 eV at most), and 21 vacancies' formation energies by 0.03 eV on average (1.4% of their size, and 0.13 eV at most). Cells of twice the size moved 14 barriers by 0.09 eV on average (3.0% of their size, and 0.39 eV at most), and 12 vacancies' formation energies by 0.07 eV on average (2.3% of their size, and 0.29 eV at most). VASP in our DFT code's place moved 7 barriers by 0.01 eV on average (0.3% of their size, and 0.02 eV at most), and 4 vacancies' formation energies by 0.01 eV on average (0.3% of their size, and 0.02 eV at most). The search can miss a lower path or form. Of 53 routes that a test searched again, twice as hard and with other potentials, 4 ended with a saddle or a resting form over 0.1 eV lower, and 2 with one that much higher, by up to 23% of the barrier. Binding energies are less sure in proportion. The denser mesh moved 7 of them by 0.03 eV on average (9% of their size, and 0.06 eV at most), and the larger cells moved 10 by 0.04 eV (10%, and 0.14 eV at most).", "doubts": ["Some of these results are doubtful; see the notes after them."], "host": {"name": "WC", "structure": "WC type", "space_group": "P-6m2 (187)", "r²SCAN lattice constants, Å": [2.913, 2.913, 2.836], "r²SCAN bulk modulus, GPa": 404, "supercell": "128 sites, at least 11.34 Å from their images", "formation energy, eV per atom": {"r²SCAN": -0.23, "PBEsol": -0.25, "RPBE": -0.2, "optB86b-vdW": -0.25}, "r²SCAN mean Bader charges, e": {"W": 1.49, "C": -1.49}, "r²SCAN chemical potentials, in eV from the pure elements'": {"W-rich": {"W": 0.0, "C": -0.46}, "C-rich": {"W": -0.46, "C": 0.0}}}, "values": {"migration barrier, eV": {"r²SCAN": 3.79, "PBEsol": 3.82, "RPBE": 3.8, "optB86b-vdW": 3.68}, "vacancy's formation energy, eV": {"against pure W": {"r²SCAN": 6.5, "PBEsol": 6.75, "RPBE": 6.06, "optB86b-vdW": 6.54}, "W-rich": {"r²SCAN": 6.5, "PBEsol": 6.75, "RPBE": 6.06, "optB86b-vdW": 6.54}, "C-rich": {"r²SCAN": 6.04, "PBEsol": 6.26, "RPBE": 5.66, "optB86b-vdW": 6.05}}, "activation energy with equilibrium vacancies, eV": {"W-rich": {"r²SCAN": 9.27, "PBEsol": 9.47, "RPBE": 8.75, "optB86b-vdW": 9.19}, "C-rich": {"r²SCAN": 8.8, "PBEsol": 8.98, "RPBE": 8.35, "optB86b-vdW": 8.7}}, "binding energy of the lowest pair, eV": {"r²SCAN": 1.02, "PBEsol": 1.1, "RPBE": 1.11, "optB86b-vdW": 1.03}, "activation energy at a fixed concentration of vacancies, eV": {"r²SCAN": 2.76, "PBEsol": 2.72, "RPBE": 2.69, "optB86b-vdW": 2.65}, "r²SCAN binding energy of a pair 5.05 Å apart, partly with the quicker settings, eV": 0.23, "the path's highest hop that moves the guest": {"in which": "the guest moves 2.65 Å", "its top over the lowest pair, eV": {"r²SCAN": 1.03, "PBEsol": 1.18, "RPBE": 1.16, "optB86b-vdW": 1.12}}, "directions": "That barrier is for travel within the (0 0 1) plane or any equivalent. A vacancy that goes further than 5.2 Å from the guest wasn't tried, and might open more directions at that barrier.", "migration barrier in all three dimensions (an upper bound), eV": {"r²SCAN": 4.23, "PBEsol": 4.32, "RPBE": 4.12, "optB86b-vdW": 4.17}, "agreement": "r²SCAN, PBEsol, RPBE and optB86b-vdW put the migration barrier from 3.68 to 3.82 eV, a spread of 4% of r²SCAN's value."}, "rates": {"about": "Each is log₁₀ of a rate in s⁻¹, as ν exp(−E/kT) with that functional's energy. ν is 6 THz, the frequency in a sine-shaped well of the limiting hop's r²SCAN height, length and mass. That leaves out the entropy and the number of equivalent hops, which can add two or more decades, and an error of 0.1 eV is 0.75 decades at 400 °C.", "one pair's passages over the highest saddle": {"100 °C": {"r²SCAN": -38.4, "PBEsol": -38.8, "RPBE": -38.5, "optB86b-vdW": -36.9}, "400 °C": {"r²SCAN": -15.6, "PBEsol": -15.8, "RPBE": -15.7, "optB86b-vdW": -14.8}, "800 °C": {"r²SCAN": -5.0, "PBEsol": -5.2, "RPBE": -5.1, "optB86b-vdW": -4.5}}}, "the lowest form, in r²SCAN": {"form": "The guest is on a site of W, 0.3 Å from its centre. Empty site: W (2.5 Å from the guest).", "guest's nearest atoms' distances, Å": {"C": [2.32, 2.32, 2.32, 2.51, 2.51, 2.51], "W": [2.95, 2.95, 2.95, 2.95, 2.95, 2.95]}, "guest's Bader charge, e": 0.79, "guest's Bader volume, Å³": 6.5, "guest's moment, μB": 0.0, "relaxation volume, Å³": 2.6, "atoms around the guest (x y z from it, Å)": "C -1.75 -1.01 1.12; C 0.00 2.03 1.12; C 1.76 -1.01 1.12; C 1.54 -0.89 -1.77; C 0.00 1.77 -1.77; C -1.53 -0.89 -1.77; W -1.45 2.54 -0.31; W -2.93 -0.01 -0.31; W 1.45 2.54 -0.31; W -1.48 -2.53 -0.31; W 2.93 -0.01 -0.31; W 1.48 -2.53 -0.31; W 0.00 0.00 -3.09"}, "the highest saddle, in r²SCAN": {"on a hop in which": "an atom of W moves 1.58 Å", "that atom's nearest atoms' distances, Å": {"C": [2.0, 2.03, 2.2, 2.27], "Na": [2.47]}, "guest's nearest atoms' distances, Å": {"C": [2.19, 2.2, 2.32, 2.33, 2.41, 2.43], "W": [2.47, 2.72, 2.76, 2.8, 2.82, 2.82]}, "guest's Bader charge, e": 0.75, "guest's Bader volume, Å³": 5.6, "guest's moment, μB": 0.0, "relaxation volume, Å³": 0.1, "atoms around the guest (x y z from it, Å)": "C -1.41 -0.76 -1.50; C -1.41 -0.75 1.51; C 1.67 -0.66 1.46; C 1.65 -0.71 -1.48; C 0.19 1.90 -1.46; C 0.20 1.92 1.49; W 1.85 1.64 0.06; W -1.31 -2.39 0.01; W -2.76 0.13 0.01; W 0.18 0.16 -2.79; W 0.18 0.16 2.81; W 1.66 -2.28 0.00; W -1.21 2.67 0.01; C 0.19 -3.18 1.40; C 0.19 -3.19 -1.39"}, "path": {"about": "Energies here are r²SCAN's with the quicker settings, over form A, which is the lowest with the final ones. These hops can be repeated without end, and each round advances the guest by 2.52 Å along [1 -1 0] on average.", "forms": {"A": {"energy, eV": 0.0, "form": "The guest is on a site of W, 0.3 Å from its centre. Empty site: W (2.5 Å from the guest)."}, "B": {"energy, eV": 0.33, "form": "The guest is on a site of W, 0.14 Å from its centre. Empty site: W (2.8 Å from the guest)."}, "C": {"energy, eV": 3.52, "form": "The guest is on a site of W, 0.32 Å from its centre. Empty or shared sites: W (3.2 Å from the guest), W (3.2 Å from the guest). An atom of W (2.4 Å from the guest) lies off the sites, 1.92 Å from an atom of C."}}, "hops": [{"from": "B", "to": "C", "in which": "an atom of W moves 1.58 Å", "top, eV": 3.76}, {"from": "C", "to": "B", "in which": "an atom of W moves 1.58 Å", "top, eV": 3.76}, {"from": "B", "to": "B", "in which": "an atom of W moves 2.76 Å", "top, eV": 3.22}, {"from": "B", "to": "B", "in which": "the guest moves 2.65 Å", "top, eV": 1.02}]}, "notes_on_the_results": {"doubts": ["In r²SCAN the guest and a vacancy on the W sites still attract by 0.23 eV when 5.05 Å apart. If that comes from the cell's size, that site's solution, binding and activation energies are off by up to as much."]}, "run_times": ["r²SCAN relaxation of the perfect supercell, in our DFT code (128 atoms): 47 s on 16 vCPUs (AMD EPYC).", "r²SCAN single points at the full cutoff, on the fine mesh with a search for lower electronic states, and on the coarse mesh, in our DFT code, 8 runs (127 to 128 atoms): 514 to 989 s each on 16 vCPUs (AMD EPYC, Intel Xeon).", "single points in PBEsol, RPBE, optB86b-vdW, in our DFT code, 4 runs (127 to 128 atoms): 96 to 618 s each on 8 vCPUs (AMD EPYC, Intel Xeon).", "relaxations of a reference crystal or molecule in each functional, in our DFT code, 8 runs (1 to 8 atoms): 4 to 18 s each on 8 vCPUs (AMD EPYC).", "a search for forms and paths with the learned potential PET-OMat-S 1.0, which only proposes structures (127 atoms): 1,250 s on 8 vCPUs (Intel Xeon).", "a stretch of the search for the lowest path, which is many r²SCAN relaxations and elastic bands, in our DFT code, 4 runs (127 atoms): 9 to 3,003 s each on 16 vCPUs (AMD EPYC, Intel Xeon).", "a search for single sites' forms with the learned potential PET-OMat-S 1.0, which only proposes structures, 2 runs (127 to 128 atoms): 81 to 351 s each on 4 vCPUs (AMD EPYC).", "r²SCAN relaxations of one site, in our DFT code, 2 runs (127 to 128 atoms): 47 to 181 s each on 8 vCPUs (AMD EPYC, Intel Xeon)."]}